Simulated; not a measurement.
{"property": "core-level binding energies and their shifts (XPS)", "surface": "bare Mo(110)", "species": "Cl (chlorine atom), adsorbed whole. It is bonded to 3 Mo of the surface, in a hollow with no atom of the next layer beneath it.", "structure_from": "r²SCAN+rVV10 in our DFT code relaxed it, after a search with a learned potential. It's the lowest structure found in which the adsorbate stays whole, and its reactions, which may lead lower, weren't searched for. In that functional it lies at -4.57 eV from the clean slab and the free adsorbate.", "series": ["Core levels after adsorption of single atoms on bare Mo(110), changing the element", "Core levels after adsorption of Cl on the close-packed faces of bare metals, changing the metal", "Core levels after adsorption of Cl on the metals, nitrides and oxides that meet in selective deposition, changing the surface"], "slab": "The slab was cut from the bulk crystal, with 4 atomic layers. The lowest 2 are held at the bulk's places. Here its cell has 64 Mo and Cl in all, on 1.12 nm², which makes 0.89 of the added species per nm².", "definition": "A binding energy is the energy that takes one electron out of that atom's core shell, with the other electrons relaxed and the nuclei held, as in the main line of an X-ray photoelectron spectrum (XPS). It counts from the Fermi level. For a shift from a gas, the clean face's work function is added. A shift is this line less the other, so that a positive one is a higher binding energy. Its initial-state part is the change in the depth of the shell's Kohn–Sham level without a hole, and its final-state part is the rest, which is negative where the hole is better screened. Satellites, multiplets and vibrations are left out.", "method": "Plane-wave PAW DFT in VASP 6.6.1, in r²SCAN, RPBE and PBEsol, all on that one structure, with a cutoff of 450 eV, real-space projectors, Gaussian smearing of 0.15 eV, a Γ-centred 3×3 mesh, and the Coulomb kernel cut off across the vacuum. The PAW files are Mo_sv and Cl_GW. Each energy is the difference of two self-consistent total energies, with and without the hole (ΔSCF). The hole is spherical and has no spin, and the rest of the core is frozen. The runs have no spin. The electron goes to the Fermi level. Our own classical correction, for a charge and its mirror image with the calculated dipole, takes out the repulsion of the hole's periodic images. Charges are Bader's, from critic2, and count the hole's own. They're only a rough guide to a shift, since a hole makes its atom's basin swell, and the border between two atoms of one element moves easily. So a species' gain of Bader electrons overstates what the hole draws from the slab, most of all where its atom is bonded to the surface. A bond here is a distance within about 0.4 Å of the sum of two covalent radii.", "scale": "The calculation gives only differences, so each functional is made to match one measured line of each element, which no shift depends on: Cl 2p3/2 at 207.39 eV in HCl gas (as given by Beach, 1985); Mo 3d5/2 at 227.9 eV from the Fermi level in molybdenum (as given by the X-Ray Data Booklet).", "known_errors": "Our lab check was on faces of metals, clean and with atoms or small molecules. r²SCAN missed 19 measured shifts of the substrate's own top atoms by 0.07 eV on average, or 20% of their mean size (RPBE by 0.06 eV and PBEsol by 0.06 eV), and by 0.1 at most, and had the right sign in 15 of the 15 of 0.2 eV or more. It missed 34 binding energies by 0.20 eV on average, or 0.05% (RPBE by 0.26 eV and PBEsol by 0.27 eV), and by 0.7 at most. In a change of those from one species or surface to another it missed by 0.29 eV, or 23% of the changes' mean size. That met our own marks. On the molecules by which we chose the PAW files, r²SCAN's shifts differed on average from those of all-electron PySCF, whose whole core relaxes, by 0.09 eV for Cl (3%; 7 molecules; 0.03 eV in the final-state part alone) and 0.17 eV for Mo (3%; 4 molecules; 0.04 eV in the final-state part alone). In tests on Al, Cu or Ru, a line moved by 0.02 eV on average and 0.07 at most with the holes twice as far apart, at the same coverage (6 holes, in PBEsol); by 0.01 eV on average and 0.02 at most with a finer k-mesh (6 holes, in PBEsol); by 0.04 eV on average and 0.14 at most with a cutoff of 600 eV and exact projectors (6 holes, in r²SCAN). At the top of a tall species the holes' distance moved one by 0.11 eV. No thicker slab of a metal was tested. No shift of a surface species from a free molecule was checked against measurements, and such a one also has the error of the face's vacuum level. The lines are for this coverage, and include the field of the species in the other cells. In three PBEsol tests outside metals, a quarter of the coverage moved a line by 0.14 to 0.37 eV, or 14 to 27% of the species' change to the vacuum level. A line also depends on its structure: bonds 0.02 Å shorter moved one molecule's Hf 4f by 0.22 eV.", "substrate": {"about": "Its own lines are of a hole in a supercell of 64 atoms of the bulk crystal, at the slab's calculated lattice. The scales' crystals have lattices of their own, so even a pure metal's line can differ a little from the one that sets its scale.", "binding_energy_eV": {"Mo 3d5/2": {"r²SCAN": 227.9, "RPBE": 227.9, "PBEsol": 227.9}}, "clean_face's_work_function_eV": {"r²SCAN": 4.63, "RPBE": 4.45, "PBEsol": 4.74}, "work_function_with_the_species_in_r²SCAN_eV": 4.57}, "lines": [{"line": "Cl 2p3/2", "atom": "Cl1", "which_is": "Cl, bonded to 3 Mo of the surface", "atoms_like_it_with_itself": 1, "bond_lengths_ang": {"surface Mo": [2.5, 2.57, 2.57]}, "height_over_the_clean_face's_outermost_heavy_atom_ang": 1.9, "binding_energy_eV": {"r²SCAN": 199.36, "RPBE": 199.4, "PBEsol": 199.43}, "shifts": [{"from": "free HCl's Cl bonded to H", "eV": {"r²SCAN": -3.4, "RPBE": -3.55, "PBEsol": -3.22}, "initial-state_part_in_r²SCAN_eV": 0.96, "final-state_part_in_r²SCAN_eV": -4.36}], "in_r²SCAN": {"bader_charge_without_and_with_the_hole_e": [-0.64, -0.12], "species'_gain_of_bader_electrons_with_the_hole": 0.48, "correction_for_the_hole's_images_already_included_eV": -0.01}}, {"line": "Mo 3d5/2", "atom": "Mo2", "which_is": "surface Mo bonded to 10 Mo, and to Cl of the species", "atoms_like_it_with_itself": 3, "bond_lengths_ang": {"Mo": "2.66 to 3.15", "species Cl": [2.57]}, "height_over_the_clean_face's_outermost_heavy_atom_ang": 0.0, "binding_energy_eV": {"r²SCAN": 227.74, "RPBE": 227.72, "PBEsol": 227.73}, "shifts": [{"from": "the substrate's own line", "eV": {"r²SCAN": -0.15, "RPBE": -0.17, "PBEsol": -0.16}, "initial-state_part_in_r²SCAN_eV": 0.02, "final-state_part_in_r²SCAN_eV": -0.17}], "in_r²SCAN": {"bader_charge_without_and_with_the_hole_e": [0.11, -0.31], "correction_for_the_hole's_images_already_included_eV": 0.0}}], "agreement_of_the_functionals": {"shifts_whose_sign_they_agree_on": 2, "shifts_whose_sign_they_disagree_on": 0, "their_mean_span": "0.17 eV, or 10% of the shifts' mean size"}, "clean_face's_top_atoms'_binding_energies_in_r²SCAN_eV": ["Mo bonded to 10 Mo, 0.0 Å deep: 227.71", "Mo bonded to 14 Mo, 2.1 Å deep: 228.03"], "structure": {"about": "In Å, with z along the outward normal. The atoms with lines are numbered, and the rest of the species and the slab's nearest atoms follow.", "cell_ang": [[10.891, 0.0, 0.0], [-3.63, 10.268, 0.0], [0.0, 0.0, 19.0]], "atoms": ["Cl1 0.00 0.00 0.00", "Mo2 0.32 1.70 -1.90", "Mo 1.33 -0.94 -1.89", "Mo -1.49 -0.87 -1.90", "Mo -0.55 0.39 -4.05", "Mo -0.55 4.22 -1.93", "Mo 1.26 2.98 -4.08", "Mo 3.09 1.68 -1.95", "Mo -2.44 1.73 -1.93", "Mo -1.46 2.96 -4.06", "Mo 2.16 0.40 -4.05", "Mo 2.16 4.24 -1.94"]}, "run_times": ["the ground state of a slab in VASP, in PBEsol and then RPBE and then r²SCAN (65 atoms): 2,297 s on 16 vCPUs (AMD EPYC).", "a core hole of a slab in VASP, in PBEsol and then RPBE and then r²SCAN, 2 runs (65 atoms): 2,216 to 3,819 s each on 16 vCPUs (AMD EPYC)."]}